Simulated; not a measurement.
{"formula": "KCaI2Br", "space_group": "P2_1/m", "property": "effective masses", "method": {"name": "r²SCAN+rVV10 without spin–orbit coupling or phonons, as the bare bands' conductivity masses, averaged over each edge's carriers at 300 K", "program": "The DFT code and BoltzTraP2 26.3.1", "known_error": "In our tests against HSE06 with spin–orbit coupling, r²SCAN's mean masses were 8% off for the electrons of 12 semiconductors and 13% off for the holes of nine, which were mostly too light."}, "notes": ["A carrier's mass is the harmonic mean over directions.", "The distance to the next band is the least at one k-point, among the states within 0.1 eV of the edge.", "Spin–orbit coupling on its heavy atoms can change the masses markedly.", "Coordinates of k are in the reciprocal axes of the conventional cell.", "The remaining notes are on the crystal's structure and ground state.", "The gap of a halide in r²SCAN+rVV10 is typically 25 to 35% too narrow, by our tests.", "With spin–orbit coupling a gap in r²SCAN+rVV10 is usually too narrow, so it needn't be nearer the real one than the gap without."], "caution": "Some of these results are doubtful; see the notes after them.", "values": {"electron_mass_mₑ": 0.77, "electron_masses_by_direction_mₑ": {"along b": 0.39, "at 2° from c": 0.84, "at 2° from the normal to the bc plane": 6.7}, "electron_density_of_states_mass_mₑ": 1.1, "effective_density_of_conduction_states_at_300_K_per_cm3": 2.9e+19, "conduction_bottom_at": "Γ", "distance_to_the_next_conduction_band_eV": 0.38, "hole_mass_mₑ": 2.1, "hole_masses_by_direction_mₑ": {"at 3° from [10−1]": 1.1, "along b": 2.8, "at 5° from [101]": 5.7}, "hole_density_of_states_mass_mₑ": 3.2, "effective_density_of_valence_states_at_300_K_per_cm3": 1.4e+20, "valence_top_at": "near k = (0.27, 0, 0.33)", "distance_to_the_next_valence_band_eV": 0.15}, "structure": {"cell": {"a": 9.068, "b": 4.608, "c": 9.467, "beta": 98.96}, "sites": [["K", "2e", 0.1979, 0.25, 0.3786], ["Ca", "2e", 0.3334, 0.25, 0.8366], ["I", "2e", 0.5982, 0.25, 0.3664], ["I", "2e", 0.6912, 0.25, 0.9369], ["Br", "2e", 0.0434, 0.25, 0.6945]], "relaxed_in": "r²SCAN+rVV10", "starting_structure": "a calculated one from the Alexandria database"}, "ground_state": {"method": "r²SCAN+rVV10", "program": "dft", "energy_above_hull_meV_per_atom": 43, "magnetic_order": "none"}, "notes_on_the_results": {"notes": ["With spin–orbit coupling the valence top is at Γ, so the holes' masses may differ from these."]}, "run_times": {"this_property": ["r²SCAN+rVV10 single point with band energies, 6 runs (10 atoms, 24 k-points): from 7 s (bands at 44 k-points) to 25 s (bands at 257 k-points) on 16 vCPUs, summing to 95 s.", "r²SCAN+rVV10 single point with band energies (10 atoms, 24 k-points, bands at 1 k-point): 10 s on 4 vCPUs (Intel Xeon).", "BoltzTraP2, band interpolation and Boltzmann transport (10 atoms, 6 bands, 705 irreducible k-points): 21 s on 4 vCPUs (Intel Xeon).", "Together these used 27 vCPU-minutes."]}}